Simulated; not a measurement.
{"formula": "Li3YSc2Se6", "space_group": "C2/m", "property": "refractive index and optical absorption", "method": {"name": "r²SCAN by independent particles, moved to HSE06's gap, without excitons, local fields, phonons or spin–orbit coupling", "program": "dft", "known_error": "In our tests on 54 crystals with direct gaps over 1.2 eV, it missed the refractive index measured below the gap by 3% on average, while Abbe numbers were about a quarter too high, and absorption near the edge was often only half the measured."}, "notes": ["The onsets share the error of HSE06's gap. In our tests on 150 semiconductors to which it gave 1 to 4 eV, HSE06 missed the measured gap by 0.3 eV on average, and was up to about 1 eV too narrow in ionic ones.", "Coordinates of k are in the reciprocal axes of the conventional cell.", "The remaining notes are on the crystal's structure and ground state.", "The gap in r²SCAN is typically 20 to 30% too narrow, by our tests."], "caution": "Some of these results are doubtful; see the notes after them.", "values": {"refractive_index_at_long_wavelengths": 2.56, "electronic_permittivity": 6.53, "refractive_index_at_589_nm": 2.78, "refractive_index_at_589_nm_by_polarisation": {"perpendicular to the ab plane": 2.63, "along b": 2.85, "along a": 2.85}, "birefringence_at_long_wavelengths": 0.147, "birefringence_at_589_nm": 0.225, "abbe_number": null, "onset_of_direct_absorption_at_1_per_μm_eV": 3.05, "onset_above_band_gap_eV": 0.87, "onset_of_direct_absorption_at_10_per_μm_eV": 3.17, "direct_absorption_at_589_nm_per_μm": 0, "efficiency_of_an_ideal_solar_cell_0.5_μm_thick_by_direct_absorption_percent": 2.9}, "structure": {"cell": {"a": 6.807, "b": 11.791, "c": 6.82, "beta": 109.44}, "sites": [["Li", "2a", 0, 0, 0], ["Li", "4g", 0, 0.3327, 0], ["Y", "2d", 0, 0.5, 0.5], ["Sc", "4h", 0, 0.1667, 0.5], ["Se", "4i", 0.236, 0, 0.7456], ["Se", "8j", 0.2457, 0.173, 0.2561]], "relaxed_in": "r²SCAN", "starting_structure": "a calculated one from the Alexandria database"}, "ground_state": {"method": "r²SCAN", "program": "dft", "energy_above_hull_meV_per_atom": 6, "magnetic_order": "none"}, "notes_on_the_results": {"notes": ["Every transition is moved up by 0.56 eV, which makes the least direct gap 2.76 eV, as in HSE06. The band gap in HSE06 is 2.18 eV, and without phonons nothing is absorbed between the two.", "The transition across r²SCAN's least direct gap, at a point near k = (0, 0.76, 0), is forbidden or nearly so: its Kane energy 2|p|²/m is under 0.01 eV. The first transition at that point whose mean Kane energy is 1 eV or more lies 1.18 eV higher.", "The polarisations' onsets lie close together: their spread, from where one reaches 1 per μm to where all do, is 0.03 eV.", "Up to 10 eV, the mean ε₂, smoothed by 0.1 eV, has peaks of 12 at 3.6 eV, 9.3 at 5.4 eV and 7.3 at 7.6 eV.", "The mean index rises by 0.2231 from 656 to 486 nm, for an Abbe number of 8.0, which doesn't count, since with phonons the crystal would absorb some of that light across its indirect gap.", "Sunlight (AM1.5G) offers 11.0 mA/cm² above the band gap of 2.18 eV, of which a film 500 nm thick on a mirror, with no reflection at its front, absorbs 1.7 by direct transitions. With only the radiative loss of a perfect absorber with that gap, a film's efficiency would be 2.9%. With so indirect a gap a real film also absorbs with a phonon's help, as silicon does, and could be far more efficient.", "Spin–orbit coupling, which is left out, narrows the band gap by 0.16 eV, but hardly changes the least direct one."]}, "run_times": {"this_property": ["HSE06 single point with band energies (12 atoms, 36 k-points, bands at 4 k-points): 18 s on 16 vCPUs (Intel Xeon).", "r²SCAN single point with independent-particle optics (12 atoms, 4×4×4 k-mesh, 134 bands, k·p interpolation between the k-points): 2.2 min on 4 vCPUs (Intel Xeon).", "r²SCAN single point with independent-particle optics (12 atoms, 4×4×4 k-mesh, 1 k-point for the optics, 36 empty bands): 40 s on 4 vCPUs (Intel Xeon).", "Together these used 16 vCPU-minutes."]}}